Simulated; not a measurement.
{"formula": "Ti7Cr6", "space_group": "C2/m", "property": "Bader charges", "method": {"name": "r²SCAN, with Bader's analysis of the density", "program": "our DFT code", "known_error": "In our tests on over 100 crystals, our DFT code's and VASP's mean charges of an element differed by 0.01 e in the median, and by about 0.3 e at most, in perchlorates, where our DFT code's match a calculation with all the electrons."}, "notes": ["Sites are numbered by element in the order of the structure's list, and are given only where an element's atoms differ by 0.05 e or more.", "A Bader charge is not an oxidation state: in a salt it's usually smaller, and in an alloy it also counts how the atoms share the space.", "Our own script averages the atoms' charges, and gives any maximum of the density on a bond between two like atoms of a non-metal or metalloid to those atoms.", "Electrons between the atoms, as in an electride, count as an atom's unless the density has a maximum there.", "The remaining notes are on the crystal's structure and ground state.", "r²SCAN puts the magnetic metals Cr, Fe and Co too low in energy beside many of their compounds, so one that has been made can seem unstable, most of all where that element is among its competing phases.", "A non-collinear magnetic order, of which none was calculated, may be lower.", "r²SCAN can give a metal moments that are too large, or that the real one lacks, and can choose the wrong order."], "structure": {"cell": {"a": 8.281, "b": 5.192, "c": 9.76, "beta": 109.06}, "sites": [["Ti", "2a", 0, 0, 0], ["Ti", "4i", 0.1764, 0, 0.501], ["Ti", "4i", 0.3542, 0, 0.0546], ["Ti", "4i", 0.4513, 0, 0.3631], ["Cr", "4i", 0.0854, 0, 0.7703], ["Cr", "8j", 0.1644, 0.261, 0.2296]], "relaxed_in": "r²SCAN", "starting_structure": "a calculated one from the Open Quantum Materials Database"}, "values": {"mean_charges_e": {"Ti": 0.75, "Cr": -0.88}, "charges_of_unlike_sites_e": {"Ti1": 0.55, "Ti2": 0.75, "Ti3": 1.02, "Ti4": 0.59, "Cr1": -0.81, "Cr2": -0.92}, "mean_basin_volumes_Å3": {"Ti": 13.4, "Cr": 17.5}}, "ground_state": {"method": "r²SCAN", "program": "our DFT code", "energy_above_hull_meV_per_atom": 153, "magnetic_order": "antiferromagnetic"}, "notes_on_the_results": {"notes": ["The remaining notes are on the crystal's structure and ground state.", "The crystal's relaxation began in space group R-3m with 13 atoms in the primitive cell, and didn't keep that symmetry."]}, "run_times": {"this_property": ["Our DFT code, r²SCAN single point with Bader charges (26 atoms, 256 k-points, spin-polarised): 3.9 min on 16 vCPUs (Intel Xeon)."]}}